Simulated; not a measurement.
{"film": "amorphous In–Ga–Zn oxide (In:Ga:Zn = 1:4:1)", "defect": "an oxygen vacancy", "method": "Plane-wave PAW DFT in VASP 6.6.1, with the potentials In_d, Ga_d_GW, Zn, O and H, at 450 eV, in a periodic amorphous cell of about 72 metal atoms, made self-consistent at the one k-point (¼, ¼, ¼). Each run begins with a rough one in PBEsol, which in a charged cell gives a BRMIX warning, as it starts from neutral atoms. Every run is a single point at a structure that r²SCAN relaxed in our DFT code, in a cell that a learned potential had quenched. A defect's structure is a minimum from a search about one site. It needn't be the lowest there, nor its charge the stable one. The cell has one defect for about 100 O, and a uniform background cancels any charge. Its O are matched to the perfect film's by the least movement, which also names any vacant site, and a distance from the defect is from the nearest of that site and its H. r²SCAN and LAK are meta-GGAs, and HSE06 is a screened hybrid. A quadrupole coupling, as NMR sees it, is C_Q = eQV_zz/h, where V_zz is the largest principal value in size of the electric field gradient at the nucleus, with the atoms at rest and no spin. η is that tensor's asymmetry, from 0 to 1, and near 1 the sign of C_Q means little. Q is 2.85783 for ²H, −25.58 for ¹⁷O, 772 for ¹¹⁵In, 107 for ⁷¹Ga and 122 for ⁶⁷Zn, in mb (Pyykkö, Mol. Phys. 116, 1328, 2018), the last good to 8%. The cores are frozen, so their polarisation is left out. The atoms described are any H, any hydroxyl's O, the nearest metal to any H on metal and, where electrons are trapped, the nearby metal or pair of metals whose spheres gain most s electrons in r²SCAN. Beside an H, those must also match the metals that hold the electrons in our DFT code. If that leaves no O or no metal, the most changed one is added, which is that within 4 Å whose 1s level the defect moves most, up or down. In, Ga and Zn count as bonded to O within 2.65, 2.35 and 2.5 Å, and to H within 2.45, 2.2 and 2.25, and H to O within 1.3.", "film's_making": "The film is modelled by 8 cubic, periodic and stoichiometric cells of 174 atoms, with no surface and no hydrogen of their own. A learned potential cooled each from a melt, at 10 K/ps from 1,900 to 700 K, at no pressure. r²SCAN relaxed the cells to zero pressure, though a cube keeps a shear stress of about 1 GPa, and aged them: it put a vacancy (neutral, and +2) or a proton at each O, or a hydride beside each metal atom, relaxed, undid that and relaxed again, and kept any form that was over 0.04 eV lower with no O–O or metal–metal bond. A wider search can still find lower ones. A sputtered or ALD film isn't made so, and its structure may differ.", "known_errors": "Against PySCF's r²SCAN with all electrons in 11 small molecules, the gradients at In, Ga and Zn were on average 10 to 12% too small with the usual potentials, and 2 to 4% with semicore ones, which free the next s and p shells. With either they were about 4% too small at O, and 3% too large at H. In four cells of amorphous InGaZnO₄, semicore potentials raised In's by 10%, Ga's by 9% and Zn's by 4%. No value here is corrected for that. In five defects' cells with the usual potentials, a cutoff of 600 eV or four k-points moved an element's in r²SCAN by under 1% on average. No larger cell was tried, and no second code has repeated a film.", "lab_check": "Against seven measured couplings of Zn, Ga and O in crystalline oxides and hydroxides, r²SCAN's median miss was 20%, which misses our bar of 15%, LAK's 20% and HSE06's 18%. r²SCAN's were 20 to 26% too small at three Ga, 43% at the one Zn, and up to 17% too large at three O. With semicore potentials, which we tried afterwards, its median miss was 18%. We found none at In or H, or in a film.", "series": "Quadrupole couplings: oxygen vacancies in amorphous In–Ga–Zn oxide (In:Ga:Zn = 1:4:1)", "cell": {"name": "cell 4, site 108", "atoms_with_no_defect": "In12 Ga48 Zn12 O102", "side_Å": 12.87, "film's_density_g/cm³": 5.53}, "charge": "0", "metals_about_the_vacant_site_in_the_perfect_film": "Ga2Zn", "atoms_within_4_Å_of_the_defect_or_described_below,_by_their_numbers_in_this_cell,_xyz_in_Å": "the vacant site: 0.00 0.00 0.00; Ga 34: -0.15 0.27 1.49; Ga 21: -1.10 -1.14 -0.37; O 152: 1.76 0.11 1.57; O 163: -1.87 -0.12 -1.88; O 108: -1.47 1.67 1.49; Zn 63: -0.65 1.24 -2.34; O 157: -0.17 -2.41 -1.44; O 97: 0.19 -2.49 1.50; Ga 39: 1.81 -1.76 1.63; O 93: 1.23 1.28 -2.81; O 168: -2.72 -2.00 0.07; O 151: -0.20 0.07 3.42; Ga 20: 1.63 -2.85 -1.29; O 145: 2.73 -2.24 0.10; O 102: -1.41 2.92 -1.60; O 120: -2.48 -0.82 2.56; O 160: 3.32 0.88 -1.35; Ga 49: -3.04 0.85 2.03; Ga 27: 2.56 -0.06 -2.76; O 80: 1.33 3.60 -0.32; Ga 55: 2.70 2.65 -1.18", "about_this_form": ["The perfect film here is a lower form of the cell, to which the search for this defect led."], "nuclei": [{"nucleus": "¹⁷O of atom 80", "is": "the most changed O within 4 Å", "neighbours_(and_how_many_O_each_metal_has)": "Ga at 1.88 Å (4 O), Ga at 1.95 Å (5 O), Ga at 1.95 Å (4 O)", "from_the_defect_Å": 3.85, "in_the_perfect_film": "Ga at 1.83 Å (4 O), Ga at 1.90 Å (5 O), Zn at 2.20 Å (5 O)", "moved_from_there_Å": 1.01, "in_the_perfect_film_in_r²SCAN": {"C_Q_MHz": -4.7, "η": 0.54}, "C_Q_MHz": {"r²SCAN": 5.59, "LAK": 5.22, "HSE06": 5.78}, "η": {"r²SCAN": 0.36, "LAK": 0.35, "HSE06": 0.38}}, {"nucleus": "⁷¹Ga of atom 34", "is": "a metal with a share of the trapped electrons", "neighbours": "O at 1.91, 1.93 and 1.94 Å; nearest metal Ga at 2.52 Å", "from_the_defect_Å": 1.52, "in_the_perfect_film": "O at 1.87, 1.89, 1.90, 1.97 and 2.12 Å; nearest metal Ga at 2.91 Å", "moved_from_there_Å": 0.75, "s_electrons_gained_in_r²SCAN": 0.12, "in_the_perfect_film_in_r²SCAN": {"C_Q_MHz": 33.2, "η": 0.42}, "C_Q_MHz": {"r²SCAN": 35.5, "LAK": 36.0, "HSE06": 36.1}, "η": {"r²SCAN": 0.29, "LAK": 0.34, "HSE06": 0.31}}, {"nucleus": "⁷¹Ga of atom 21", "is": "a metal with a share of the trapped electrons", "neighbours": "O at 1.89, 1.91 and 1.98 Å; nearest metal Ga at 2.52 Å", "from_the_defect_Å": 1.63, "in_the_perfect_film": "O at 1.81, 1.84, 1.86 and 1.91 Å; nearest metal Zn at 2.84 Å", "moved_from_there_Å": 0.28, "s_electrons_gained_in_r²SCAN": 0.11, "in_the_perfect_film_in_r²SCAN": {"C_Q_MHz": 18.1, "η": 0.98}, "C_Q_MHz": {"r²SCAN": -24.1, "LAK": -25.7, "HSE06": -25.0}, "η": {"r²SCAN": 0.61, "LAK": 0.58, "HSE06": 0.6}}], "other_atoms_within_4_Å": {"columns": "the atom (and its neighbours), its distance from the defect in Å, C_Q in MHz in the perfect film in r²SCAN, the same here in r²SCAN, LAK and HSE06, and η here in r²SCAN", "rows": ["O 152 (InGa2) 2.36 5.23 5.47 5.11 5.61 0.49", "O 163 (Ga2Zn) 2.65 4.79 5.69 5.28 5.88 0.54", "O 108 (Ga3) 2.68 4.55 5.40 5.07 5.52 0.18", "Zn 63 (4 O, was 5 O) 2.72 14.0 26.8 27.1 27.3 0.73", "O 157 (Ga3) 2.82 6.31 6.28 5.85 6.51 0.05", "O 97 (Ga2) 2.91 -5.22 -4.92 -4.59 -5.19 0.70", "Ga 39 (4 O) 3.00 -19.2 -12.6 -12.7 -13.4 0.43", "O 93 (Ga2Zn) 3.32 3.28 3.05 2.89 3.15 0.34", "O 168 (InGa2) 3.38 4.89 5.48 5.20 5.64 0.15", "O 151 (Ga3) 3.43 5.96 6.09 5.76 6.27 0.28", "Ga 20 (4 O) 3.53 19.6 17.5 17.4 18.0 0.80", "O 145 (Ga3) 3.53 6.13 6.22 5.81 6.41 0.29", "O 102 (InGa2Zn) 3.61 -3.97 4.76 4.50 4.85 0.82", "O 120 (Ga3) 3.66 5.18 4.78 4.57 4.95 0.49", "O 160 (Ga3) 3.69 5.95 5.38 4.95 5.64 0.17", "Ga 49 (4 O, was 5 O) 3.75 20.2 20.6 20.7 21.3 0.89", "Ga 27 (4 O) 3.76 20.0 20.3 20.2 21.1 0.84", "Ga 55 (4 O) 3.96 -20.1 15.6 15.7 15.9 0.70"]}, "run_times": ["r²SCAN ground state, with core levels and field gradients, in VASP, 2 runs (173 to 174 atoms): 946 to 986 s each on 16 vCPUs (AMD EPYC).", "LAK ground state, with core levels and field gradients, in VASP (173 atoms): 1,214 s on 16 vCPUs (AMD EPYC).", "HSE06 ground state, with core levels and field gradients, in VASP (173 atoms): 3,758 s on 16 vCPUs (Intel Xeon)."]}